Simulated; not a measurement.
{"formula": "NbPd2", "space_group": "Immm", "property": "Bader charges", "method": {"name": "r²SCAN, with Bader's analysis of the density", "program": "our DFT code", "known_error": "In our tests on over 100 crystals, our DFT code's and VASP's mean charges of an element differed by 0.01 e in the median, and by about 0.3 e at most, in perchlorates, where our DFT code's match a calculation with all the electrons."}, "notes": ["A Bader charge is not an oxidation state: in a salt it's usually smaller, and in an alloy it also counts how the atoms share the space.", "Our own script averages the atoms' charges, and gives any maximum of the density on a bond between two like atoms of a non-metal or metalloid to those atoms.", "Electrons between the atoms, as in an electride, count as an atom's unless the density has a maximum there."], "values": {"mean_charges_e": {"Nb": 1.23, "Pd": -0.62}, "mean_basin_volumes_Å3": {"Nb": 13.5, "Pd": 16.6}}, "structure": {"cell": {"a": 2.827, "b": 3.93, "c": 8.41}, "sites": [["Nb", "2a", 0, 0, 0], ["Pd", "4i", 0, 0, 0.3336]], "relaxed_in": "r²SCAN", "starting_structure": "a calculated one from the Materials Project"}, "ground_state": {"method": "r²SCAN", "program": "our DFT code", "energy_above_hull_meV_per_atom": 0, "magnetic_order": "none"}, "run_times": {"this_property": ["Our DFT code, r²SCAN single point with Bader charges (3 atoms, 4,608 k-points): 14 s on 4 vCPUs (AMD EPYC)."]}}